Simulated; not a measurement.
{"material": "amorphous SiO₂/largely crystalline HfO₂ with an oxide layer of 50% P and 50% U", "family": "dipole layers between amorphous silica and largely crystalline hafnia", "design": {"dopant": "U", "codopant": "P", "share": 50}, "added_cations_1e14_per_cm2": {"P": 3.63, "U": 3.63}, "method": "Learned potentials made this structure. NEP89 quenched the two films, and PET-MAD relaxed them, and then, with every mass set to 25 u, melted the middle of the stack at 5000 K, held it at 3200 K for 4.5 ps, cooled it to 1400 K in 9 ps and then to 100 K, and relaxed it. r²SCAN at 500 eV (PAW, Γ point, dipole correction) then relaxed it for up to 12 steps, towards 0.12 eV/Å. Atoms tagged 0 stayed where the potentials put them, and those tagged 2 moved as one body. The undoped stacks' and crystalline oxides' values were calculated beforehand in the DFT code, with the same PAW files. A threshold shift is the vacuum step of a blank, which is the same stack with a layer of HfO₂, less this stack's. In trials with P alone, no chain of bonds joined the silica to the hafnia in 3 of 16 cells. The shift of such a cell is that of two separate faces with the oxide between them, and not of a bonded gate stack.", "check_against_measurements": "This method missed its check: for six elements, differences between mean shifts were 0.32 V off, where 0.25 was allowed and predicting no change gives 0.44. That supports a large change's direction, and not its size. The other quantities are unchecked. No measured shift was compared for P. No measured shift was compared for U.", "limits": "There is no silicon channel, gate metal or fixed charge, and the layer was put at the interface by hand. The potentials have no explicit long-range electrostatics. PET-MAD's energies favour large dipoles more than r²SCAN's do, so it probably exaggerates differences between layers. The slab's free faces can set its gap. The melt's height is fixed by an assumed volume for each oxide, which the added thickness mostly repeats.", "note": "This is one small glass. Its step scatters from glass to glass by 0.6 to 1.2 V, depending on the layer, so only the mean of many is a prediction. A state's shares are as the DFT code divides it among the atoms, and another division would give other shares.", "zero_of_the_shifts": "The blank only adds HfO₂ to HfO₂, which should shift nothing, yet its vacuum step lies 0.26 ± 0.05 V from that of the stack with no layer, for an unknown cause. So the zero of these shifts is unsure by about that much, and those from the blank were mostly more negative than the measured ones.", "threshold_shift_of_all_cells_V": {"mean": -0.467, "standard_error": 0.073, "cells": 119, "mean_from_the_stack_with_no_layer": -0.19}, "r2SCAN": {"vacuum_step_hafnia_less_silica_eV": -1.083, "slab_gap_eV": 1.657, "highest_filled_state_shares": {"O": 0.96, "Si": 0.0, "Hf": 0.04, "U": 0.0, "P": 0.0}, "lowest_empty_state_shares": {"O": 0.12, "Si": 0.0, "Hf": 0.0, "U": 0.87, "P": 0.0}, "threshold_shift_V": -0.746, "largest_force_left_eV_per_angstrom": 0.074, "dopants": {"P": {"effective_coordination_number": 3.95, "oxygen_bond_angstrom": 1.537, "share_of_its_oxygens_on_Si": 0.19, "share_of_its_oxygens_on_Hf": 0.44}, "U": {"effective_coordination_number": 3.74, "oxygen_bond_angstrom": 1.957, "share_of_its_oxygens_on_Si": 0.17, "share_of_its_oxygens_on_Hf": 0.44}}, "Si_O_Si_bridges": 44, "oxygens_on_one_Si": 8, "O_O_bonds": 0}, "structure_from_the_learned_potentials": {"cell_angstrom": [10.5, 10.5, 30.0], "elements": "O O Si O O Si O O O O Si Si O Si O O Si Si Si O Si O O O Si Si O O O O Si Si O O O O Si O O O O O Si O Si Si O Si O O O O Si O O O O O O O O Si O Si Si Si O O Si O O O O O Hf O O O O O O Hf Hf Hf Hf O Hf Hf O O O O O O O Hf O Hf O O O O O O Hf O Hf Hf O O Hf O Hf O O O O O Hf Hf Hf O O Hf O O O Hf O O O Hf Hf O O Hf O O O O Hf Hf O O O O U O P O O U P O O O O P O O O U O O O O O O O P O U O O", "tags": "100111001101111001110010100101000110100000010100001100010110011111110101211221212111122111112222212112211222112221221111111122221112212212112222111111111111111111111111111111", "positions_angstrom": [[8.716, 3.063, 11.831], [4.109, 6.675, 7.136], [1.584, 4.051, 7.659], [4.072, 9.515, 16.448], [7.404, 5.266, 10.705], [1.001, 4.31, 10.728], [2.352, 7.379, 5.382], [8.678, 5.124, 7.276], [3.624, 2.033, 10.011], [8.669, 3.401, 9.318], [1.629, 8.667, 6.103], [8.66, 4.237, 10.708], [2.84, 8.183, 9.974], [1.63, 9.017, 9.242], [4.874, 8.396, 14.198], [1.655, 8.47, 7.729], [7.398, 9.168, 8.192], [3.41, 7.975, 13.499], [5.137, 9.62, 15.283], [1.996, 5.238, 11.576], [3.836, 0.393, 5.961], [2.869, 3.189, 7.191], [3.666, 6.444, 13.028], [0.127, 3.354, 7.495], [3.568, 5.27, 11.931], [7.943, 5.652, 5.912], [7.91, 9.407, 5.092], [0.15, 8.941, 9.907], [6.96, 10.434, 7.272], [3.307, 9.046, 12.275], [5.672, 6.67, 7.556], [6.789, 10.482, 5.651], [5.194, 10.15, 5.411], [2.019, 0.104, 9.222], [0.082, 2.213, 15.779], [5.534, 3.272, 6.317], [9.316, 9.625, 10.561], [0.074, 8.82, 5.615], [6.182, 8.06, 8.251], [6.534, 6.389, 6.224], [7.602, 4.289, 5.04], [2.514, 9.981, 5.709], [3.943, 3.288, 5.961], [4.498, 10.144, 9.946], [9.007, 8.393, 5.818], [4.079, 8.858, 10.844], [3.984, 0.674, 7.566], [2.973, 6.073, 6.13], [8.116, 2.613, 6.942], [3.692, 1.853, 5.207], [0.742, 2.806, 11.349], [1.682, 4.249, 9.264], [9.042, 3.619, 7.79], [3.614, 4.779, 5.307], [7.008, 1.477, 5.007], [3.934, 3.692, 12.2], [8.846, 6.849, 5.265], [4.626, 5.671, 10.748], [6.781, 10.244, 12.941], [8.65, 8.45, 7.416], [5.913, 5.393, 8.524], [3.538, 0.669, 9.132], [9.674, 0.634, 11.052], [9.936, 1.984, 11.906], [4.599, 2.61, 11.182], [5.918, 4.953, 10.082], [10.055, 5.068, 10.74], [5.769, 3.354, 10.333], [7.038, 2.917, 5.776], [8.027, 9.709, 9.558], [1.665, 5.462, 6.881], [5.514, 8.21, 11.252], [0.45, 6.037, 24.987], [5.669, 0.846, 20.355], [7.969, 4.655, 20.248], [8.09, 7.778, 22.978], [5.37, 0.782, 23.173], [0.725, 4.562, 17.075], [8.135, 2.526, 24.933], [4.201, 9.442, 21.425], [0.445, 2.537, 24.992], [3.631, 8.131, 17.821], [5.148, 7.786, 20.709], [6.758, 6.782, 18.021], [8.549, 7.86, 20.633], [0.443, 9.539, 24.993], [6.842, 4.277, 24.56], [1.724, 7.825, 21.068], [4.848, 6.448, 17.312], [8.761, 7.493, 14.116], [6.676, 3.24, 19.894], [9.823, 9.655, 17.253], [8.09, 4.275, 22.975], [8.135, 9.523, 24.939], [5.37, 4.282, 23.17], [1.592, 7.788, 24.564], [0.12, 0.785, 23.176], [7.512, 0.401, 20.957], [2.84, 7.794, 22.977], [3.911, 2.684, 21.361], [5.46, 8.319, 18.802], [8.09, 0.774, 22.98], [5.37, 7.786, 23.172], [1.283, 3.038, 20.818], [3.514, 0.772, 20.753], [0.118, 7.787, 23.177], [4.254, 2.533, 23.459], [6.841, 7.778, 24.563], [0.069, 8.055, 19.902], [0.241, 1.55, 19.147], [1.59, 0.787, 24.567], [8.14, 6.022, 24.933], [9.506, 2.532, 23.462], [8.059, 8.222, 18.627], [5.694, 2.531, 24.987], [2.886, 9.539, 24.938], [5.108, 1.363, 12.103], [10.076, 7.224, 16.166], [0.323, 9.964, 19.181], [1.05, 8.565, 16.069], [2.838, 4.491, 20.917], [3.186, 7.719, 19.768], [6.294, 0.694, 17.535], [5.432, 2.15, 18.679], [2.841, 4.285, 22.974], [2.891, 6.037, 24.928], [2.888, 2.54, 24.936], [9.508, 6.031, 23.461], [4.288, 5.982, 21.37], [6.84, 9.026, 21.041], [9.147, 6.047, 21.306], [9.504, 9.534, 23.465], [6.839, 0.777, 24.564], [3.592, 1.431, 18.925], [5.697, 6.031, 24.984], [4.258, 6.034, 23.456], [9.793, 3.816, 19.43], [0.12, 4.282, 23.176], [6.831, 2.188, 13.804], [9.296, 9.659, 21.342], [1.595, 4.285, 24.562], [4.253, 9.535, 23.463], [5.692, 9.53, 24.991], [2.841, 0.791, 22.981], [10.165, 1.506, 13.447], [8.745, 8.675, 11.742], [3.265, 4.869, 16.985], [7.566, 6.9, 16.194], [10.467, 2.638, 20.187], [4.994, 0.537, 14.462], [2.305, 6.956, 16.886], [9.572, 3.798, 17.005], [10.153, 1.008, 14.926], [6.628, 6.413, 13.046], [6.795, 6.426, 20.186], [4.789, 3.53, 17.393], [8.448, 0.355, 19.171], [8.858, 6.668, 15.393], [9.376, 2.274, 21.236], [1.755, 10.056, 20.565], [1.501, 5.916, 21.198], [7.016, 8.135, 12.8], [9.047, 5.152, 15.276], [8.068, 5.215, 18.302], [6.677, 9.345, 15.715], [0.635, 10.346, 15.039], [2.989, 4.814, 18.897], [1.745, 9.313, 17.85], [8.746, 0.571, 15.326], [6.014, 1.067, 13.366], [8.15, 2.706, 17.096], [7.93, 10.196, 17.244], [3.325, 4.686, 15.214], [2.182, 8.16, 14.484]]}, "structure_after_r2SCAN": {"cell_angstrom": [10.5, 10.5, 30.0], "elements": "O O Si O O Si O O O O Si Si O Si O O Si Si Si O Si O O O Si Si O O O O Si Si O O O O Si O O O O O Si O Si Si O Si O O O O Si O O O O O O O O Si O Si Si Si O O Si O O O O O Hf O O O O O O Hf Hf Hf Hf O Hf Hf O O O O O O O Hf O Hf O O O O O O Hf O Hf Hf O O Hf O Hf O O O O O Hf Hf Hf O O Hf O O O Hf O O O Hf Hf O O Hf O O O O Hf Hf O O O O U O P O O U P O O O O P O O O U O O O O O O O P O U O O", "tags": "100111001101111001110010100101000110100000010100001100010110011111110101211221212111122111112222212112211222112221221111111122221112212212112222111111111111111111111111111111", "positions_angstrom": [[8.737, 3.088, 11.834], [4.109, 6.675, 7.136], [1.584, 4.051, 7.659], [4.098, 9.603, 16.408], [7.417, 5.291, 10.724], [1.022, 4.285, 10.723], [2.352, 7.379, 5.382], [8.678, 5.124, 7.276], [3.691, 2.002, 10.025], [8.661, 3.422, 9.32], [1.629, 8.667, 6.103], [8.681, 4.254, 10.708], [2.839, 8.17, 9.999], [1.648, 9.016, 9.245], [4.99, 8.354, 14.254], [1.655, 8.47, 7.729], [7.398, 9.168, 8.192], [3.524, 7.96, 13.525], [5.241, 9.619, 15.308], [2.029, 5.144, 11.628], [3.836, 0.393, 5.961], [2.869, 3.189, 7.191], [3.697, 6.428, 13.022], [0.127, 3.354, 7.495], [3.604, 5.219, 11.957], [7.943, 5.652, 5.912], [7.91, 9.407, 5.092], [0.16, 8.972, 9.904], [6.96, 10.434, 7.272], [3.452, 9.024, 12.291], [5.672, 6.67, 7.556], [6.789, 10.482, 5.651], [5.194, 10.15, 5.411], [2.061, 0.093, 9.247], [0.17, 2.294, 15.833], [5.534, 3.272, 6.317], [9.318, 9.625, 10.554], [0.074, 8.82, 5.615], [6.182, 8.06, 8.251], [6.534, 6.389, 6.224], [7.602, 4.289, 5.04], [2.514, 9.981, 5.709], [3.943, 3.288, 5.961], [4.546, 10.089, 9.921], [9.007, 8.393, 5.818], [4.13, 8.806, 10.824], [3.984, 0.674, 7.566], [2.973, 6.073, 6.13], [8.116, 2.613, 6.942], [3.692, 1.853, 5.207], [0.738, 2.768, 11.292], [1.702, 4.26, 9.262], [9.042, 3.619, 7.79], [3.614, 4.779, 5.307], [7.008, 1.477, 5.007], [4.023, 3.649, 12.226], [8.846, 6.849, 5.265], [4.622, 5.62, 10.741], [6.827, 10.084, 12.892], [8.65, 8.45, 7.416], [5.913, 5.393, 8.524], [3.584, 0.643, 9.141], [9.633, 0.6, 11.157], [9.94, 1.995, 11.924], [4.68, 2.574, 11.186], [5.935, 4.941, 10.076], [10.085, 5.069, 10.738], [5.833, 3.339, 10.33], [7.038, 2.917, 5.776], [8.039, 9.733, 9.55], [1.665, 5.462, 6.881], [5.565, 8.1, 11.181], [0.524, 6.341, 25.09], [5.817, 1.147, 20.467], [8.059, 4.971, 20.314], [8.165, 8.083, 23.081], [5.444, 1.087, 23.276], [0.886, 4.633, 17.201], [8.209, 2.831, 25.035], [4.301, 9.732, 21.515], [0.519, 2.842, 25.095], [3.706, 8.345, 17.916], [5.246, 8.083, 20.771], [6.868, 7.002, 18.032], [8.651, 8.167, 20.674], [0.517, 9.844, 25.096], [6.917, 4.582, 24.662], [1.798, 8.125, 21.18], [4.929, 6.653, 17.387], [8.762, 7.225, 13.968], [6.817, 3.516, 19.957], [9.938, 9.89, 17.296], [8.165, 4.58, 23.077], [8.209, 9.828, 25.041], [5.444, 4.587, 23.272], [1.667, 8.093, 24.667], [0.194, 1.089, 23.279], [7.668, 0.69, 21.048], [2.914, 8.098, 23.08], [4.018, 2.994, 21.454], [5.533, 8.546, 18.847], [8.164, 1.079, 23.083], [5.444, 8.09, 23.274], [1.39, 3.285, 20.915], [3.654, 1.076, 20.856], [0.192, 8.092, 23.28], [4.329, 2.838, 23.562], [6.915, 8.083, 24.666], [0.162, 8.427, 19.966], [0.312, 1.933, 19.117], [1.665, 1.092, 24.67], [8.214, 6.327, 25.036], [9.58, 2.836, 23.564], [8.142, 8.47, 18.599], [5.768, 2.835, 25.09], [2.96, 9.844, 25.04], [5.215, 1.305, 12.061], [10.123, 7.464, 16.006], [0.499, 10.282, 19.177], [1.196, 8.684, 16.072], [2.944, 4.787, 21.02], [3.256, 8.024, 19.87], [6.427, 0.905, 17.648], [5.58, 2.399, 18.767], [2.915, 4.59, 23.076], [2.965, 6.342, 25.031], [2.962, 2.845, 25.038], [9.582, 6.336, 23.564], [4.38, 6.279, 21.461], [6.948, 9.311, 21.064], [9.225, 6.378, 21.384], [9.578, 9.839, 23.567], [6.914, 1.082, 24.667], [3.74, 1.71, 19.015], [5.771, 6.336, 25.086], [4.332, 6.339, 23.558], [9.918, 4.158, 19.579], [0.194, 4.587, 23.278], [7.029, 2.032, 13.687], [9.369, 9.931, 21.484], [1.67, 4.59, 24.665], [4.328, 9.839, 23.565], [5.767, 9.835, 25.093], [2.915, 1.096, 23.083], [10.249, 1.62, 13.48], [8.744, 8.578, 11.669], [3.407, 5.063, 17.08], [7.653, 6.969, 16.167], [10.572, 2.93, 20.273], [5.131, 0.497, 14.422], [2.382, 7.129, 16.985], [9.758, 3.839, 17.187], [10.251, 1.107, 14.948], [6.452, 6.323, 13.087], [6.898, 6.712, 20.206], [4.974, 3.751, 17.424], [8.639, 0.529, 19.25], [8.938, 6.688, 15.39], [9.485, 2.485, 21.288], [1.878, 10.41, 20.582], [1.595, 6.229, 21.259], [7.07, 7.945, 12.697], [9.231, 5.185, 15.487], [8.171, 5.43, 18.352], [6.73, 9.414, 15.933], [0.74, 10.45, 15.038], [3.176, 5.015, 19.006], [1.852, 9.536, 17.855], [8.84, 0.656, 15.348], [6.143, 0.95, 13.29], [8.344, 2.728, 17.281], [8.056, 10.418, 17.314], [3.448, 4.916, 15.309], [2.286, 8.196, 14.493]]}, "run_times": ["melt and quench of 2 cells with the learned potential PET-MAD, 64 runs (174 atoms): 2,369 to 5,615 s each on 4 vCPUs (AMD EPYC, Intel Xeon).", "r²SCAN relaxation, 128 runs (174 atoms): 483 to 8,116 s each on 16 vCPUs (AMD EPYC, Intel Xeon).", "HSE06 single point, 4 runs (174 atoms): 619 to 844 s each on 16 vCPUs (AMD EPYC)."]}